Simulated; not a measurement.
{"formula": "ZrO2", "space_group": "P2_1/c", "property": "point defect", "of": {"defect": "interstitial Na"}, "method": {"name": "r²SCAN supercell at one k-point, searched from several starting structures in PBEsol, corrected for its size, and set against HSE06's band edges, with the energies of the states that are stable or nearly so from a larger supercell of 144 atoms", "program": "VASP 6.6.1, with our DFT code for the band edges and the permittivity, and pydefect 0.10.1 for the correction", "known_error": "This sort of defect wasn't checked systematically, but donors' levels deeper than 0.1 eV were 0.4 eV from measured ones on average, and anion vacancies' 0.6 eV; formation energies were 0.5 eV off for Schottky and Frenkel pairs, nearly all in halides, and a like calculation of neutral oxygen vacancies was 0.8 eV off; those tests had no larger supercell."}, "notes": ["Charges from +1 to −1 were calculated, in a supercell of 72 atoms whose images lie 9.6 Å apart. There, at one mean-value k-point, away from Γ, VASP relaxed 15 defect structures with PBEsol, and then, with r²SCAN, the best at each charge that the defect held. A relaxation stops, often at its first step in the second functional, once it is predicted to gain under 4 meV more in the first or 8 meV in the second, and that gain is counted. One that runs out of steps may have up to 50 meV left. The size correction (after Kumagai and Oba) uses a static permittivity of 17 to 23 by axis.", "Only its likeliest places were calculated, so a lower one may have been missed. Only the nearest neighbours are listed, so longer bonds may be left out. HSE06 often makes so wide a gap too narrow, by a few tenths of an eV or, in the widest, by over 2 eV, so levels may lie further from one edge or both than is given, and one just inside the true gap may be missed. The edges' error also passes into the formation energies of charged states, and of those with a shallow or localised carrier.", "The remaining notes are on the crystal's structure and ground state.", "The gap in r²SCAN is typically 20 to 30% too narrow, by our tests."], "values": {"host_band_gap_eV": 5.21, "stable_charges": [1, 0], "further_charges_may_be_stable": true, "transition_levels": [{"charges": "+1/0", "above_valence_band_eV": 4.69, "below_conduction_band_eV": 0.51, "kind": "electron localised at the defect"}], "formation_energy_with_fermi_level_at_valence_band_top_eV": {"+1": -1.85, "0": 2.84}, "formation_energy_with_fermi_level_in_mid_gap_eV": 0.75, "growth_for_these_energies": {"favours_the_defect": "most", "chemical_potentials_from_elements_at_0_K_eV": {"Na": -0.1}, "in_equilibrium_with": ["solid ZrO (structure by analogy)", "solid Na₂ZrO₃ from the Materials Project"]}, "unpaired_electrons": {"+1": 0, "0": 1}, "capture_of_a_carrier": {"charge_before": 0, "captures": "hole", "zero_phonon_line_eV": 4.69, "relaxation_energy_eV": 0.78, "mean_phonon_energy_meV": 68, "huang_rhys_factor": 11.4, "classical_barrier_to_nonradiative_capture_eV": 4.94, "emission_peak_if_radiative_eV": 3.92, "emission_width_at_300_K_eV": 0.58}}, "structure": {"cell": {"a": 5.154, "b": 5.225, "c": 5.332, "beta": 99.41}, "sites": [["Zr", "4e", 0.2239, 0.0422, 0.2903], ["O", "4e", 0.0503, 0.7427, 0.5222], ["O", "4e", 0.4313, 0.1674, 0.6551]], "relaxed_in": "r²SCAN", "starting_structure": "a measured one from the Crystallography Open Database"}, "ground_state": {"method": "r²SCAN", "program": "our DFT code", "energy_above_hull_meV_per_atom": 0, "magnetic_order": "none"}, "notes_on_the_results": {"notes": ["Aligned by the mean electrostatic potential, HSE06's valence-band top lies 0.70 eV below r²SCAN's, and its conduction-band bottom 0.36 eV above r²SCAN's, whose gap is 4.15 eV with the supercell's settings. Unless it is said below, a deep level stays put while those edges move, so its depth changes by that edge's shift.", "With r²SCAN, VASP also relaxed the states that are stable or nearly so in a larger supercell, of 144 atoms whose images lie 12.5 Å apart, and corrected them likewise. That changed their energies by −0.01 eV at +1 and +0.02 eV at 0 with the electron trapped. The results include those changes, while the structures, the relaxation that follows a capture and any other state's energy are the first cell's. Counting from the valence-band top, the first cell alone gave (+1/0) at 4.66 eV.", "At the level (+1/0) the electron is localised on a single Zr (one with 7 O neighbours). Its energy is taken from the orbital that it fills, in the distorted cell with that orbital empty, since r²SCAN would spread it out, and moves with the conduction-band bottom from r²SCAN to HSE06. It isn't known whether the defect can turn negative, since no starting structure put a second electron into the first one's distortion.", "At a charge of +1, it has 5 O at 2.05 to 2.24 Å and 1 Zr at 2.46 Å. At a charge of 0 the defect has the localised electron. 51% of its orbital is on one Zr, with 19% in all on two more Zr nearby. The first Zr's 7 bonds to O, of 2.07 to 2.30 Å, lengthen by between 0.00 and 0.09 Å.", "From its element at 0 K, whatever else that would form, it costs 0.10 eV less.", "At a charge of 0 the defect can capture a hole from the valence-band top, which frees 4.69 eV. The atoms then move, by 1.5 amu^½ Å in mass-weighted distance, and give 0.78 eV to phonons, so the emission peaks at 3.92 eV. Of that relaxation, 0.31 eV is the correction for the cell's size, mostly for the ions' polarisation beyond it. The motion and its forces are only those within the cell. By the forces that set off that motion, the phonons' mean energy is 68 meV, and so the Huang–Rhys factor is 11. That makes the band 0.54 eV wide at half its height in the cold, and 0.58 eV at 300 K. The two states' parabolas cross 4.9 eV up, which is the classical barrier to capture without light. Any error in HSE06's gap passes into these energies. Stiff modes rule the phonons' mean energy, so the Huang–Rhys factor is a lower bound. The hole is taken from its band's edge, though by this method it first traps itself in this crystal, by 0.38 eV, which would lower the zero-phonon line by as much. In our tests in GaN, this method's emission peaks were 0.15 to 0.9 eV too low.", "O₂ is taken as no richer than at 1000 K and 1 bar, and all else is at 0 K. With the Fermi level less than 1.85 eV above the valence-band top its energy is below zero, so it would form until it had pushed the Fermi level back.", "The functionals r²SCAN and HSE06 agree that this defect can turn positive (a donor level), and that it is stable at a charge of +1 and 0. A level counts here however deep it is, and needn't dope the crystal. Further charges may be stable in each. No level has a value in two of them. These results aren't independent: the hybrid starts from r²SCAN's structures and spins and tries no other charge, and r²SCAN takes HSE06's band edges. The defect wasn't calculated in DD-RSH-CAM.", "Across a series of dopants between the atoms in this crystal, r²SCAN, HSE06 and DD-RSH-CAM mostly agree on the trend of the levels that all three give as values. Among 5 dopants, 18 pairs of those levels have the same charges and lie at least 5% of the gap apart in some functional, and all three put 17 of these pairs in the same order. That leaves out any level that one of them doesn't settle, on which they may agree less. On whether a dopant can turn positive, negative, both or neither anywhere in the gap, they agree for 6 of the 6 whose stable charges all three give."]}, "run_times": {"this_property": ["Our DFT code, r²SCAN single point (12 atoms, 72 k-points): 8 s on 4 vCPUs (AMD EPYC).", "Our DFT code, HSE06 single point with band energies (12 atoms, 40 k-points, bands at 5 k-points): 29 s on 16 vCPUs (AMD EPYC).", "Our DFT code, r²SCAN single point with band energies (12 atoms, 126 k-points, bands at 4 k-points): 7 s on 4 vCPUs (AMD EPYC).", "Our DFT code, r²SCAN DFPT Γ-point phonons, permittivity and Born charges with their ground state (12 atoms, 72 k-points, further k-points of its own for the field's response): 28 s on 16 vCPUs (Intel Xeon).", "pydefect, finite-size charge corrections, 24 runs: 2 to 4 s each on 4 vCPUs (AMD EPYC), summing to 64 s.", "Its runs, timed or not, include those on the perfect crystal, and any on an element, but not those behind its hull of competing phases."]}}